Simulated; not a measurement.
{"formula": "V9Au2Al", "space_group": "Pmmm", "property": "magnetic ground state among collinear orders", "method": {"name": "r²SCAN", "program": "dft", "known_error": "On metals of V to Ni other than oxides and halides in our tests, it told rightly whether a magnet has a net moment or is an antiferromagnet in 82 of 96, made strong magnets' net moments 14% too large on average, and gave moments to 13 of 22 that have no magnetic order. Its competing phases and elements may have used any of our builds. Put on one zero, their energies agreed within 0.13 meV per atom in nine of ten, but about one magnetic run in fifty ended in another state."}, "notes": ["The moments are spins alone, and a site's is that within a sphere whose radius is about 0.4 of its atom's shortest bond.", "A label such as V1 counts that element's sites, in the structure's order.", "The values with spin–orbit coupling rest on a further run, with no atom moved and the spins started along c. All the others leave it out.", "The polarisation is averaged over about 0.1 eV.", "Moments that are too large can reverse the polarisation's sign, as they do in iron.", "In our tests r²SCAN made most magnetic metals' net moments too large, a few by over half. A weak moment can be several times too large, and even a large one may not be real."], "caution": "Some of these results are doubtful; see the notes after them.", "structure": {"cell": {"a": 4.864, "b": 4.862, "c": 14.577}, "sites": [["V", "2i", 0.2509, 0, 0], ["V", "2n", 0, 0.2511, 0.5], ["V", "2t", 0.5, 0.5, 0.0823], ["V", "2t", 0.5, 0.5, 0.25], ["V", "2t", 0.5, 0.5, 0.4169], ["V", "4u", 0, 0.2508, 0.1699], ["V", "4w", 0.2455, 0, 0.3339], ["Au", "1d", 0.5, 0, 0.5], ["Au", "1e", 0, 0.5, 0], ["Au", "2s", 0.5, 0, 0.1669], ["Al", "2r", 0, 0.5, 0.3343]], "relaxed_in": "r²SCAN", "starting_structure": "a calculated one from the Materials Project"}, "values": {"magnetic_order": "ferrimagnetic", "kind_of_order_is_decided_in_this_method": false, "net_moment_μB_per_formula_unit": 0.14, "magnetisation_T": 0.01, "site_moments_μB": {"V1": [1.17, -1.17], "V2": [0.93, -0.93], "V3": [1.1, -1.1], "V4": [1.1, -1.06], "V5": [1.09, -1.09], "V6": {"from": -1.14, "to": 1.17}, "V7": [1.11, -1.07, -1.11]}, "spin_polarisation_at_fermi_level_percent": 2, "with_spin_orbit": {"sizes_of_spin_moments_μB": {"V": {"from": 0.82, "to": 1.16}}, "net_spin_moment_μB_per_formula_unit": 0.15}, "without_it_on_the_same_k_points": {"sizes_of_spin_moments_μB": {"V": {"from": 0.83, "to": 1.18}}, "net_spin_moment_μB_per_formula_unit": 0.15}, "list_of_orders": [{"order": "the ground state's order (spins opposed in all of the V3–V3 pairs at 2.35 Å, all of the V6–V6 pairs at 2.42 Å, all of the V4–V5 pairs at 2.43 Å, none of the V2–V6 pairs at 4.77 Å, 1/3 of the V7–V7 pairs at 4.82 Å and none at 4.85 Å)", "energy_meV_per_magnetic_atom": -14.8}, {"order": "spins opposed in all of the V3–V3 pairs at 2.35 Å, all of the V6–V6 pairs at 2.42 Å, all of the V4–V5 pairs at 2.43 Å, half of the V2–V6 pairs at 4.77 Å, 1/3 of the V7–V7 pairs at 4.82 Å and none at 4.85 Å", "energy_meV_per_magnetic_atom": -14.2}, {"order": "spins opposed in all of the V3–V3 pairs at 2.35 Å, half of the V6–V6 pairs at 2.42 Å, all of the V4–V5 pairs at 2.43 Å, 3/4 of the V2–V6 pairs at 4.77 Å, 1/3 of the V7–V7 pairs at 4.82 Å and none at 4.85 Å", "energy_meV_per_magnetic_atom": -13.0}, {"order": "spins opposed in none of the V3–V3 pairs at 2.35 Å, none of the V6–V6 pairs at 2.42 Å, all of the V4–V5 pairs at 2.43 Å, all of the V2–V6 pairs at 4.77 Å, none of the V7–V7 pairs at 4.82 Å and none at 4.85 Å (0.4 to 0.9 μB on V)", "energy_meV_per_magnetic_atom": 0}]}, "ground_state": {"method": "r²SCAN", "program": "dft", "energy_above_hull_meV_per_atom": 21}, "notes_on_the_results": {"notes": ["Another order lies about as low in the rougher runs, and the net moment is small, so the kind of order isn't decided.", "By their coarse meshes of k-points, the list's energies can be several meV off.", "Spins are opposed in all of the V7–V7 pairs at 2.39 Å and in all of the V3–V3 pairs at 2.40 Å.", "This is the lowest state found from 64 collinear starts. The list's distances and energies, per V, are from rougher runs with fewer k-points, on the structure relaxed from parallel spins. With the two compared states relaxed and with the full k-points, this state lies 21 meV per V below the state that parallel spins led to. Some spins of a parallel start turned over by themselves, so there is no relaxed parallel state to compare with. The list leaves out further states, from −12.9 up.", "In its magnetic order, a distortion strains the crystal by up to 0.5% and shifts atoms by up to 0.06 Å, which is averaged out in the structure that is given."]}}